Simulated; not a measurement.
{"formula": "C24H16Cl4Cu2FeN8", "space_group": "P-1", "property": "band gap", "method": {"name": "HSE06, without phonons or spin–orbit coupling, but for the values that name the coupling", "program": "dft", "known_error": "In our tests on eight compounds of Cr, Fe, Co or Ni without moments, HSE06's gap was always wider than the measured one, by 0.5 to 2.3 eV, about as much as it lay above plain r²SCAN's."}, "notes": ["If this gap lies between the filled and the empty d levels of Fe, HSE06 may overstate it, since in pyrite it sets such levels over 1 eV farther apart than GW does (Zhang and Jiang, 2021, Front. Chem. 9, 747972).", "Coordinates of k are in the reciprocal axes of the conventional cell."], "caution": "The crystal's structure or ground state is in some doubt; see the notes after the results.", "structure": {"cell": {"a": 7.585, "b": 8.183, "c": 10.012, "alpha": 92.59, "beta": 90.1, "gamma": 87.82}, "sites": [["Cu", "2i", 0.4836, 0.2939, 0.8181], ["Fe", "1a", 0, 0, 0], ["C", "2i", 0.023, 0.4548, 0.2158], ["C", "2i", 0.0052, 0.6696, 0.8792], ["C", "2i", 0.0555, 0.1313, 0.2723], ["C", "2i", 0.0744, 0.4152, 0.3437], ["C", "2i", 0.0881, 0.2507, 0.3713], ["C", "2i", 0.2754, 0.1882, 0.853], ["C", "2i", 0.3029, 0.8036, 0.1268], ["C", "2i", 0.407, 0.7305, 0.6123], ["C", "2i", 0.4101, 0.5692, 0.6492], ["C", "2i", 0.466, 0.3566, 0.1479], ["C", "2i", 0.4641, 0.8532, 0.7002], ["C", "2i", 0.4728, 0.1925, 0.1764], ["N", "2i", 0.0136, 0.1709, 0.1472], ["N", "2i", 0.1651, 0.1152, 0.902], ["N", "2i", 0.1866, 0.878, 0.079], ["N", "2i", 0.4749, 0.5258, 0.7676], ["H", "2i", -0.0062, 0.4182, 0.8095], ["H", "2i", 0.0433, 0.6443, 0.9803], ["H", "2i", 0.067, 0.0025, 0.2917], ["H", "2i", 0.1038, 0.5095, 0.4187], ["H", "2i", 0.3607, 0.4726, 0.5834], ["H", "2i", 0.4101, 0.3966, 0.0544], ["H", "2i", 0.4265, 0.1021, 0.1036], ["H", "2i", 0.46, 0.9799, 0.6732], ["Cl", "2i", 0.1516, 0.1938, 0.5294], ["Cl", "2i", 0.3339, 0.7747, 0.4533]], "relaxed_in": "r²SCAN+rVV10", "starting_structure": "a measured one from the Crystallography Open Database"}, "values": {"band_gap_eV": 3.06, "gap_type": "indirect, but nearly direct", "valence_top_at": "zone-boundary point k = (0.5, 0.5, −0.5)", "conduction_bottom_at": "zone-boundary point k = (0, 0, 0.5)", "least_direct_gap_eV": 3.08, "least_direct_gap_at": "zone-boundary point k = (0, 0, 0.5)", "band_gap_with_spin_orbit_eV": 3.05}, "ground_state": {"method": "r²SCAN+rVV10", "program": "dft", "energy_above_hull_meV_per_atom": 336, "band_gap_eV": 1.77, "magnetic_order": "none"}, "notes_on_the_results": {"notes": ["The gap with spin–orbit coupling is HSE06's, less the 0.01 eV that the coupling takes from the gap in r²SCAN on this structure.", "The remaining notes are on the crystal's structure and ground state.", "Its volume ends 12% smaller and its cell's a ends 8% shorter than in the measured structure from which it began. The calculation leaves out thermal and zero-point expansion.", "An atom of Fe has a shortest bond of 1.89 Å, against 2.14 in the starting structure. So it may have ended in a lower spin state than the real crystal's, and then the structure, moments and gap aren't the real one's."]}, "run_times": {"this_property": ["HSE06 single point with band energies (55 atoms, 20 k-points, bands at 8 k-points): 38 s on 32 vCPUs (AMD EPYC).", "r²SCAN single point, 2 runs (55 atoms): 11 s (20 k-points) and 29 s (64 k-points) on 16 vCPUs (AMD EPYC).", "r²SCAN single point with band energies, 3 runs (55 atoms, 20 k-points): from 13 s (bands at 15 k-points) to 38 s (bands at 95 k-points) on 16 vCPUs (AMD EPYC), summing to 75 s.", "r²SCAN+SOC single point with band energies (55 atoms, 20 k-points, with a search for the band edges over many further k-points): 43 s on 16 vCPUs (AMD EPYC).", "Together these used 62 vCPU-minutes.", "Of these, the runs added for a study of the band edges with spin–orbit coupling (methods run: r²SCAN, r²SCAN+SOC) used 42 vCPU-minutes.", "A calculation may also rest on runs that weren't added for it."]}}